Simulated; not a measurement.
{"title": "Selective deposition: binding and first reactions of Ru(tmm)(CO)₃ [tricarbonyl(trimethylenemethane)ruthenium] on methylated amorphous SiO₂ (a model of SiOCH), with 2.8 Si–CH₃ and 1.4 OH per nm²", "notation": "A star marks what is bound to the surface. ·H marks a molecule or ligand that has taken up a hydrogen. tmm is trimethylenemethane and CO is carbonyl.", "series": [{"series": "Selective deposition: Ru(tmm)(CO)₃ [tricarbonyl(trimethylenemethane)ruthenium] on each surface", "what_changes": "the surface"}, {"series": "Selective deposition: each precursor on methylated amorphous SiO₂ (a model of SiOCH), with 2.8 Si–CH₃ and 1.4 OH per nm²", "what_changes": "the precursor"}], "method": {"slab": "The slab was cut from a glass that the learned potential PET-MAD-S 1.6 quenched from the melt, and that r²SCAN+rVV10 relaxed to zero stress. Its lower part is held, and the cut bonds there are capped with H or OH. That potential chose which silanols to condense, and CH₃ then took the place of four of the six OH that were left. One OH lies in the open, and the other is sheltered, on a Si that also bears a CH₃. r²SCAN+rVV10 relaxed that, and found none of a learned potential's annealed forms lower. For this record DFT relaxed all but the 34 held atoms of the slab's 109 (Si₂₉C₄H₂₀O₅₆), in a periodic cell of 12.05 by 12.04 Å at 91° (1.45 nm²) that is 32.5 Å high.", "dft": "Plane-wave PAW DFT, with a cutoff of 540 eV (around which the plane waves fade out), the Γ point alone, Gaussian smearing of 0.01 eV and a dipole correction. Each gas is one molecule in a box, at the same cutoff. Structures were converged on r²SCAN+rVV10's own forces, to 0.03 eV/Å unless a doubt says otherwise, by our optimiser, in which a learned potential only chooses the next point. Each energy is then a single point with a search for lower electronic states, magnetic ones included. The values in HSE06-D3(BJ), optB88-vdW, rev-vdW-DF2 and ωB97M-V are such single points on r²SCAN+rVV10's structures, and not those methods' own minima or saddles.", "search_for_poses": "Poses of the whole molecule were proposed by the learned potential PET-MAD-S 1.6.0 and another learned potential, from 240 starts and by brief heating. DFT relaxed 7 of the lowest. The bound state is the lowest that stayed whole, of those and of the reactions' own starts, and a lower one may exist.", "search_for_reactions": "The sorts of reaction were chosen by rule, from the molecule's groups and the face's sites. Each was searched with the potential PET-MAD (PET-MAD-S 1.6, learned from r²SCAN without spin), with D3(BJ) added, from many docked starts at a few sites of each kind and from the lowest poses, by climbing from half-made bonds and by driving them. A second search with a learned potential proposed further paths. DFT followed the likeliest paths of the likeliest sorts, going by their tops and by how firmly their products are held. A product is its own path's, and a lower one may lie at another site. A saddle has a negative curvature in DFT, and was followed down on both sides. No barrier was searched for between the gas, the bound state and a path's own start. A lower path, or another reaction altogether, may exist.", "warnings": "The optimiser's points go through the program's interface for dynamics, which can warn of a trajectory's energy whenever the search jumps to an unrelated structure. A real change of electronic state at a given structure shows against its single point, and is then listed as a doubt.", "states": "All of these are r²SCAN+rVV10's, unless a key names another method. An atom's number is its place in the cell, and a bonded neighbour is any atom within about 1.3 times the sum of the covalent radii, which at a saddle can be a mere contact. Energies count from the surface before the step, with any arriving gas far away. An imaginary wavenumber is from DFT's curvature along a direction that the optimiser's model gave, so its size is a lower limit. A slab's gap and edges are those of the whole thin slab at its k-points, surface states and underside included, so they aren't the material's own. Where a molecule has no bound empty level, its LUMO is a state of its box. The dipole is the whole cell's, and is positive where its positive end is on top. Lists of vibrations hold the other atoms still, and so can give a smaller imaginary one. Positions are those of the molecule and the atoms that hold it, with the vacuum along +z."}, "known_errors": ["This method's transition states missed our check against measurements: r²SCAN+rVV10 put 18 of 19, mostly of small molecules on silicon and metals, lower against the gas than experiments do, and was off by 0.38 eV on average (76% of their mean size, or 3.7 decades in a rate at 250 °C), and rev-vdW-DF2 by 0.30 eV (59%). A second check judged r²SCAN+rVV10's mean errors by pass marks that we fixed beforehand. Its measurements are mostly of small molecules, and its desorptions mostly of weakly bound ones, near 200 K. The 55 free-energy barriers to desorption from metals were 22% off, mostly too high, which passes, but is no better than guessing one value for all (rev-vdW-DF2 was 30% off, mostly too low, and misses). Without Au and Ag r²SCAN+rVV10's error is 32%, which would miss. The 31 on bare oxides and graphite were 18% off, which passes (rev-vdW-DF2 was 29% off, and misses). The 20 prefactors of desorption were 1.5 decades off, mostly too high, which only just passes, but is no better than guessing one value for all. The 16 free-energy barriers to a first reaction on metals were 26% off, mostly too low, which misses (rev-vdW-DF2 was 26% off, mostly too low, and misses). The 14 free-energy barriers to a layer's decomposition on metals were 51% off, mostly too high, which misses, and is no better than guessing one value for all (rev-vdW-DF2 was 50% off, and misses). The worst was four times too high, in a perfect layer that left its fragments no free site, and 3 more layers gave no value. The 10 chances that a precursor reacts at a collision were 4.2 decades off, too high in 8, which misses, and is no better than guessing one value for all (rev-vdW-DF2 was 4.0 decades off, too high in 8, and misses). About half of those references are our estimates from the dose that saturates a face, whereas the calculation is for its best site. The 12 chances that H₂ or CH₄ reacts at a collision with a metal were 1.6 decades off, too high in 12, which passes (rev-vdW-DF2 was 1.0 decades off, too high in 10, and passes). The 43 full layers' densities were 27% off, which misses. On metals the outcome was right for 42 of 43 molecules that react on heating, and 18 of 27 that leave whole, which misses. Another 5 of its slowest cases hadn't ended. No rate was checked for a precursor of Mo, Ru or Hf, on a native oxide, or for any precursor on a layer.", "In r²SCAN+rVV10, 39 bound states moved by 0.02 eV on average (1% of the binding), and by 0.2 eV at most. The tops of 34 fastest reactions moved by 0.11 eV (11% of the barrier): four were lower by 0.1 to 0.5 eV, and three were higher, the worst by 0.8 and 1.2 eV. Once a slower reaction's top fell by 0.5 eV, which made it the fastest. Both searches share their potentials and their rules for sites, so they can miss the same path.", "Outside the rates, energies are electronic ones, extrapolated to no smearing, with no zero-point, thermal or entropy terms and no spin–orbit coupling. They hold for this slab and coverage, and the slab's size wasn't varied for this case.", "The face is one ideal slab, without steps, defects or impurities other than any that its description names, and it carries one such molecule in each cell.", "These are calculated steps on ideal slabs, and no forecast of whether or where a film grows, even where the methods agree. A rule that we built on such steps called 22 of 50 published cases of selective deposition rightly (44%), where always saying “no selectivity” gets 25.", "The SiOCH slab may not be in its lowest form. "], "doubts": ["This is one patch of 1.5 nm² of one glass, whose sites differ from each other and from other patches'. It has strained small rings, and hollows about 5 Å deep. Its methyls are all on top, where a real low-k film also has them inside, and often pores."], "binding": {"value": {"quantity": "adsorption energy, which is negative where it binds. With its sign turned it's the barrier to desorption, if none lies in the way of adsorption", "eV": {"r²SCAN+rVV10": -0.62, "HSE06-D3(BJ)": -0.7, "optB88-vdW": -0.78, "rev-vdW-DF2": -0.55, "ωB97M-V": -0.64}, "agreement": "The slab's 5 methods with dispersion agree on the sign, and span 0.23 eV, or 37% of r²SCAN+rVV10's value."}, "relaxed_poses_above_the_lowest_in_r²SCAN+rVV10_eV": "0.00, 0.01, 0.01, 0.02, 0.03, 0.04, 0.04. These are the relaxations' own energies, before any search for a lower magnetic state.", "held_by": "1 hydrogen bond between its O and the face's H", "shortest_distances_Å": {"its O to the face's H": 2.1}, "states": {"the surface alone": {"bonded_neighbours_Å": {"O106": "H107 0.96, Si71 1.62", "H107": "O106 0.96"}, "bader_charges_e": {"O106": -1.43, "H107": 0.61}, "gap_eV": {"r²SCAN+rVV10": 6.29, "HSE06-D3(BJ)": 7.33}, "band_edges_from_the_vacuum_eV": {"r²SCAN+rVV10": {"highest_filled": -7.73, "lowest_empty": -1.43}, "HSE06-D3(BJ)": {"highest_filled": -8.57, "lowest_empty": -1.24}}, "dipole_e_Å": -0.13}, "the free molecule": {"bonded_neighbours_Å": {"Ru110": "C123 1.91, C121 1.91, C125 1.91, C112 2.08, C111 2.24, C114 2.24, C113 2.24", "H120": "C114 1.08", "O124": "C123 1.14"}, "bader_charges_e": {"Ru110": 0.9, "H120": 0.03, "O124": -1.19}, "homo_lumo_gap_eV": {"r²SCAN+rVV10": 5.03, "HSE06-D3(BJ)": 5.85}}, "the bound molecule": {"bonded_neighbours_Å": {"O106": "H107 0.96, Si71 1.62", "H107": "O106 0.96", "Ru110": "C123 1.90, C125 1.91, C121 1.92, C112 2.08, C113 2.24, C114 2.24, C111 2.25", "H120": "C114 1.08", "O124": "C123 1.15"}, "bader_charges_e": {"O106": -1.45, "H107": 0.62, "Ru110": 0.9, "H120": 0.07, "O124": -1.21, "sum over the atoms from the gas": 0.0}, "gap_eV": {"r²SCAN+rVV10": 4.85, "HSE06-D3(BJ)": 5.68}, "dipole_e_Å": -0.25}}, "vibrations": {"method": "r²SCAN+rVV10, harmonic, with imaginary wavenumbers written as negative", "moving_atoms": "C7H7O3Ru", "zero_point_energy_less_the_reactants_eV": 0.03, "wavenumbers_per_cm": [3695, 3235, 3229, 3220, 3136, 3127, 3121, 2104, 2046, 2002, 1506, 1491, 1490, 1370, 1367, 1050, 1046, 995, 969, 938, 917, 901, 863, 836, 828, 798, 775, 571, 554, 551, 494, 484, 481, 471, 465, 439, 439, 429, 395, 357, 352, 345, 119, 115, 105, 98, 94, 85, 62, 40, 36, 32, 27, 16]}, "positions_Å": "Si71 -1.91 12.70 14.47; O106 -1.01 12.88 15.81; H107 -0.72 12.08 16.25; Ru110 2.64 12.86 18.03; C111 2.68 13.86 16.01; C112 2.46 14.73 17.13; C113 3.57 14.89 18.01; C114 1.20 14.56 17.78; H115 1.84 13.60 15.39; H116 3.66 13.83 15.54; H117 3.43 15.45 18.93; H118 4.57 14.90 17.59; H119 1.02 15.10 18.70; H120 0.33 14.31 17.19; C121 4.29 11.88 17.89; O122 5.30 11.35 17.84; C123 1.41 11.50 17.54; O124 0.59 10.76 17.21; C125 2.47 12.69 19.92; O126 2.35 12.63 21.06"}, "reactions": [{"sort": "addition of the face's O–H to its tmm ligand and its Ru", "equation": "O–H* + Ru(tmm)(CO)₃ → O–Ru(CO)₃(tmm·H)*", "reacting_bonds": {"where_the_path's_search_began": "at an OH bonded to one Si, with that group's own hydrogen", "bonds_to_form": ["H107–C111", "Ru110–O106"], "bonds_to_break": ["O106–H107"], "bonds_free_to_break_or_stay": ["Ru110–C111"]}, "outcome": "One saddle was found on the path. The product has a lower form, which DFT relaxed from another start, and the way to it wasn't calculated. The reaction energy is that form's.", "doubts": ["Some of these results are doubtful; see the notes after them."], "values": [{"quantity": "barrier, from the bound molecule to the highest saddle", "eV": {"r²SCAN+rVV10": 1.07, "HSE06-D3(BJ)": 1.14, "optB88-vdW": 1.0, "rev-vdW-DF2": 1.01, "ωB97M-V": 1.27}, "agreement": "The slab's 5 methods with dispersion span 0.27 eV, or 25% of r²SCAN+rVV10's value."}, {"quantity": "energy of the highest saddle, from the reactants apart", "eV": {"r²SCAN+rVV10": 0.46, "HSE06-D3(BJ)": 0.44, "optB88-vdW": 0.22, "rev-vdW-DF2": 0.47, "ωB97M-V": 0.63}, "agreement": "The slab's 5 methods with dispersion agree on the sign, and span 0.41 eV, or 89% of r²SCAN+rVV10's value."}, {"quantity": "reaction energy with all the products on the surface, from the reactants apart", "eV": {"r²SCAN+rVV10": -0.94, "HSE06-D3(BJ)": -0.95, "optB88-vdW": -1.09, "rev-vdW-DF2": -0.77, "ωB97M-V": -1.05}, "agreement": "The slab's 5 methods with dispersion agree on the sign, and span 0.32 eV, or 34% of r²SCAN+rVV10's value."}], "states": [{"state": "the path's start", "is": "a minimum", "energy_eV": -0.58, "lengths_Å": {"H107–C111": 2.45, "Ru110–O106": 3.62, "O106–H107": 0.96, "Ru110–C111": 2.26}, "bonded_neighbours_Å": {"O106": "H107 0.96, Si71 1.61", "H107": "O106 0.96", "Ru110": "C125 1.91, C121 1.92, C123 1.92, C112 2.08, C113 2.24, C114 2.24, C111 2.26", "C111": "H116 1.08, H115 1.08, C112 1.43, Ru110 2.26"}, "bader_charges_e": {"O106": -1.46, "H107": 0.61, "Ru110": 0.89, "C111": -0.2, "sum over the atoms from the gas": 0.02}, "gap_eV": {"r²SCAN+rVV10": 4.97, "HSE06-D3(BJ)": 5.8}, "dipole_e_Å": -0.31}, {"state": "the saddle", "is": "a saddle", "energy_eV": 0.46, "lengths_Å": {"H107–C111": 1.87, "Ru110–O106": 2.7, "O106–H107": 0.99, "Ru110–C111": 3.1}, "angles_deg": {"O106–H107–C111": 162, "Ru110–C111–H107": 60, "H107–O106–Ru110": 80, "C111–Ru110–O106": 58}, "imaginary_wavenumber_per_cm": 77, "bonded_neighbours_Å": {"O106": "H107 0.99, Si71 1.62", "H107": "O106 0.99", "Ru110": "C125 1.83, C123 1.94, C121 1.94, C114 2.19, C113 2.20, C112 2.28", "C111": "H116 1.08, H115 1.08, C112 1.38"}, "bader_charges_e": {"O106": -1.48, "H107": 0.59, "Ru110": 0.95, "C111": -0.17, "sum over the atoms from the gas": 0.06}, "gap_eV": {"r²SCAN+rVV10": 2.49, "HSE06-D3(BJ)": 3.18}, "dipole_e_Å": -0.28}, {"state": "the path's end", "is": "a minimum", "energy_eV": -0.82, "lengths_Å": {"H107–C111": 1.09, "Ru110–O106": 2.06, "O106–H107": 2.55, "Ru110–C111": 3.33}, "bonded_neighbours_Å": {"O106": "Si71 1.57, Ru110 2.06", "H107": "C111 1.09", "Ru110": "C125 1.86, C123 1.91, C121 1.93, C114 2.27, C113 2.31, C112 2.31, O106 2.06", "C111": "H116 1.09, H107 1.09, H115 1.10, C112 1.49"}, "bader_charges_e": {"O106": -1.49, "H107": 0.03, "Ru110": 1.11, "C111": 0.06, "sum over the atoms from the gas": 0.66}, "gap_eV": {"r²SCAN+rVV10": 3.66, "HSE06-D3(BJ)": 4.74}, "dipole_e_Å": 0.19}, {"state": "the settled product", "bonded_neighbours_Å": {"O106": "Si71 1.56, Ru110 2.07", "H107": "C111 1.09", "Ru110": "C125 1.86, C121 1.93, C123 1.93, C113 2.23, C114 2.25, C112 2.29, O106 2.07", "C111": "H115 1.09, H107 1.09, H116 1.09, C112 1.50"}, "bader_charges_e": {"O106": -1.52, "H107": 0.01, "Ru110": 1.12, "C111": 0.03}, "gap_eV": {"r²SCAN+rVV10": 4.04, "HSE06-D3(BJ)": 5.14}, "dipole_e_Å": 0.17}], "vibrations_at_its_top": {"method": "r²SCAN+rVV10, harmonic, with imaginary wavenumbers written as negative", "moving_atoms": "C7H6O3Ru", "zero_point_energy_less_the_reactants_eV": -0.02, "wavenumbers_per_cm": [3216, 3187, 3176, 3116, 3099, 3093, 2114, 2048, 2040, 1549, 1493, 1467, 1401, 1324, 1067, 1017, 990, 975, 955, 912, 833, 814, 763, 689, 681, 587, 559, 549, 516, 493, 467, 459, 452, 436, 433, 414, 389, 376, 216, 133, 111, 99, 92, 83, 72, 57, 48, 36, 23, 14, -60]}, "positions_Å": {"the saddle": "Si71 10.31 0.73 14.50; O106 11.17 0.95 15.85; H107 12.16 1.09 15.80; Ru110 11.93 0.02 18.27; C111 13.95 1.30 16.29; C112 13.96 0.81 17.59; C113 14.01 -0.60 17.90; C114 13.43 1.56 18.71; H115 13.83 2.36 16.11; H116 14.30 0.68 15.48; H117 14.49 -0.87 18.83; H118 14.20 -1.30 17.09; H119 13.90 1.38 19.68; H120 13.16 2.60 18.55; C121 10.98 -1.53 17.60; O122 10.41 -2.47 17.28; C123 10.37 1.11 18.62; O124 9.48 1.77 18.91; C125 12.08 -0.62 19.97; O126 12.20 -1.01 21.04", "the settled product": "Si71 10.36 0.71 14.56; O106 11.27 0.85 15.81; H107 15.74 2.15 18.00; Ru110 12.29 1.09 17.60; C111 15.66 1.18 17.50; C112 14.40 1.05 16.70; C113 13.78 -0.21 16.55; C114 13.72 2.21 16.26; H115 15.77 0.38 18.22; H116 16.49 1.10 16.79; H117 14.25 -1.06 17.02; H118 13.15 -0.40 15.70; H119 13.08 2.17 15.38; H120 14.14 3.17 16.52; C121 11.25 -0.39 18.27; O122 10.63 -1.28 18.61; C123 11.04 2.48 18.04; O124 10.28 3.28 18.32; C125 13.19 1.31 19.21; O126 13.72 1.44 20.21"}, "notes_on_the_results": {"doubts": ["At the saddle none of the step's own bonds is clearly forming or breaking: each is either well beyond a bond's length or little changed by the unstable mode, in which C113 moves most. So it's either a very loose saddle or that of another motion on the way, such as a group's turning. Values that rest on it are this path's, and a better path may lie lower."]}}, {"sort": "loss of its CO to the gas", "equation": "Ru(tmm)(CO)₃ → Ru(tmm)(CO)₂* + CO", "reacting_bonds": {"where_the_path's_search_began": "at an OH bonded to one Si", "bonds_to_form": ["Ru110–O106"], "bonds_to_break": ["Ru110–C121"]}, "outcome": "One saddle was found on the path.", "values": [{"quantity": "barrier, from the bound molecule to the highest saddle", "eV": {"r²SCAN+rVV10": 1.82, "HSE06-D3(BJ)": 1.85, "optB88-vdW": 1.73, "rev-vdW-DF2": 1.76, "ωB97M-V": 1.75}, "agreement": "The slab's 5 methods with dispersion span 0.12 eV, or 7% of r²SCAN+rVV10's value."}, {"quantity": "energy of the highest saddle, from the reactants apart", "eV": {"r²SCAN+rVV10": 1.2, "HSE06-D3(BJ)": 1.16, "optB88-vdW": 0.95, "rev-vdW-DF2": 1.21, "ωB97M-V": 1.11}, "agreement": "The slab's 5 methods with dispersion agree on the sign, and span 0.26 eV, or 22% of r²SCAN+rVV10's value."}, {"quantity": "reaction energy with all the products on the surface, from the reactants apart", "eV": {"r²SCAN+rVV10": 0.8, "HSE06-D3(BJ)": 0.64, "optB88-vdW": 0.54, "rev-vdW-DF2": 0.84, "ωB97M-V": 0.49}, "agreement": "The slab's 5 methods with dispersion agree on the sign, and span 0.35 eV, or 44% of r²SCAN+rVV10's value."}, {"quantity": "reaction energy with the by-product in the gas, from the reactants apart", "eV": {"r²SCAN+rVV10": 1.17, "HSE06-D3(BJ)": 1.07, "optB88-vdW": 1.0, "rev-vdW-DF2": 1.23, "ωB97M-V": 0.84}, "agreement": "The slab's 5 methods with dispersion agree on the sign, and span 0.39 eV, or 33% of r²SCAN+rVV10's value."}, {"quantity": "desorption energy of the by-product, which includes the surface's relaxation afterwards, with no barrier searched for", "eV": {"r²SCAN+rVV10": 0.38, "HSE06-D3(BJ)": 0.42, "optB88-vdW": 0.46, "rev-vdW-DF2": 0.38, "ωB97M-V": 0.35}, "agreement": "The slab's 5 methods with dispersion agree on the sign, and span 0.11 eV, or 29% of r²SCAN+rVV10's value."}], "states": [{"state": "the saddle", "is": "a saddle", "energy_eV": 1.2, "lengths_Å": {"Ru110–O106": 2.69, "Ru110–C121": 2.66}, "angles_deg": {"C121–Ru110–O106": 63}, "imaginary_wavenumber_per_cm": 109, "bonded_neighbours_Å": {"O106": "H107 0.97, Si71 1.62", "Ru110": "C123 1.89, C125 1.89, C112 2.07, C114 2.13, C113 2.27, C111 2.29", "C121": "O122 1.13"}, "bader_charges_e": {"O106": -1.46, "Ru110": 0.86, "C121": 1.08}, "gap_eV": {"r²SCAN+rVV10": 2.97, "HSE06-D3(BJ)": 3.84}, "dipole_e_Å": -0.35}, {"state": "the path's end", "is": "a minimum", "energy_eV": 0.8, "lengths_Å": {"Ru110–O106": 2.27, "Ru110–C121": 4.0}, "bonded_neighbours_Å": {"O106": "H107 0.97, Si71 1.63, Ru110 2.27", "Ru110": "C125 1.87, C123 1.89, C112 2.06, C114 2.15, C113 2.24, C111 2.26, O106 2.27", "C121": "O122 1.12"}, "bader_charges_e": {"O106": -1.45, "Ru110": 0.9, "C121": 1.19}, "gap_eV": {"r²SCAN+rVV10": 3.16, "HSE06-D3(BJ)": 4.37}, "dipole_e_Å": -0.65}, {"state": "the surface after the step", "is": "a minimum", "lengths_Å": {"Ru110–O106": 2.31}, "bonded_neighbours_Å": {"O106": "H107 0.96, Si71 1.64, Ru110 2.31", "Ru110": "C125 1.87, C123 1.89, C112 2.06, C114 2.15, C113 2.24, C111 2.25, O106 2.31"}, "bader_charges_e": {"O106": -1.42, "Ru110": 0.88}, "gap_eV": {"r²SCAN+rVV10": 3.62, "HSE06-D3(BJ)": 4.57}, "band_edges_from_the_vacuum_eV": {"r²SCAN+rVV10": {"highest_filled": -5.97, "lowest_empty": -2.34}, "HSE06-D3(BJ)": {"highest_filled": -6.57, "lowest_empty": -2.0}}, "dipole_e_Å": -0.63}]}], "rates": {"about": "Rates are by transition-state theory, from each named method's energies on r²SCAN+rVV10's structures, with a value for each temperature. The spread is the range of the methods' logarithms. rev-vdW-DF2 and optB88-vdW are close kin, so their agreement shows little. Gases are ideal, with their translation, rigid rotation, symmetry number and spin. Calculated vibrations are r²SCAN+rVV10's harmonic ones, of the whole molecule and of the surface's light atoms that it engages. A small imaginary one counts as real, and any under 50 cm⁻¹ is raised to that. Estimated vibrations come from a rule of ours, which turns a gas's rigid motions into soft vibrations and is fitted to calculated ones, so their prefactors are only typical ones. On 919 calculated states, most of them outside that fit, it misses the free energy's thermal part by 12% on average (about 13-fold in a rate at 280 °C), and by far more with bulky ligands, so it's shifted to match a like calculated state where there is one. Every site is taken to cover 0.2 nm², to match the calculated one, to ignore its neighbours and to trap each molecule that strikes it while it's empty. Desorption follows from that by detailed balance. “At once” marks a constant over kT/h, about 10¹³ s⁻¹, where this theory fails and no spread is given. A reaction's rate is how fast an unreacted site is converted for good, if that were its only reaction. A product can fall back until its by-product leaves, or until a further step uses it up, which is assumed to take a second. Only the time that a site spends unreacted is counted, so a rate can exceed that step's. The rate includes the wait for a molecule, so it can't exceed the collisions, and methods that all reach that limit may still differ on the barrier. Tunnelling, other conformers and a weakly bound molecule's free gliding are left out, so the spread isn't the whole error. These are single steps on an ideal face, and not rates of growth.", "celsius": [150, 250, 350, 450], "gas_pressure_Pa": 10, "log10_collisions_with_a_site_per_second": [4.2, 4.2, 4.1, 4.1], "the_whole_molecule": {"vibrations": "calculated", "entropy_of_adsorption_J_per_mol_K_at_250_C_and_1_bar": -182, "desorption": {"log10_prefactor_per_second_at_250_C": 17.4, "arrhenius_activation_energy_eV_at_250_C": {"r²SCAN+rVV10": 0.5, "optB88-vdW": 0.67, "HSE06-D3(BJ)": 0.59, "ωB97M-V": 0.52}, "log10_rate_constant_per_second": {"r²SCAN+rVV10": [11.4, 12.6, "at once", "at once"], "rev-vdW-DF2": [12.3, "at once", "at once", "at once"], "optB88-vdW": [9.5, 11.0, 12.0, 12.7], "HSE06-D3(BJ)": [10.5, 11.8, 12.7, "at once"], "ωB97M-V": [11.2, 12.4, "at once", "at once"], "spread": [2.8, null, null, null]}}, "log10_share_of_sites_taken_if_it_did_not_react": {"r²SCAN+rVV10": [-7.2, -8.4, -9.2, -9.8], "rev-vdW-DF2": [-8.1, -9.1, -9.8, -10.3], "optB88-vdW": [-5.3, -6.8, -7.9, -8.6], "HSE06-D3(BJ)": [-6.2, -7.6, -8.6, -9.2], "ωB97M-V": [-7.0, -8.2, -9.1, -9.6], "spread": [2.8, 2.3, 1.9, 1.7]}}, "reactions": [{"equation": "O–H* + Ru(tmm)(CO)₃ → O–Ru(CO)₃(tmm·H)*", "note": "By r²SCAN+rVV10 at 250 °C its product mostly falls back, so its rate rests on the assumed further step, and would be higher if that is quicker.", "vibrations": "calculated", "over_its_transition_state_from_the_bound_molecule": {"log10_prefactor_per_second_at_250_C": 13.0, "arrhenius_activation_energy_eV_at_250_C": {"r²SCAN+rVV10": 1.05, "rev-vdW-DF2": 0.99, "optB88-vdW": 0.98, "HSE06-D3(BJ)": 1.11, "ωB97M-V": 1.25}, "log10_rate_constant_per_second": {"r²SCAN+rVV10": [0.5, 2.9, 4.5, 5.7], "rev-vdW-DF2": [1.2, 3.4, 5.0, 6.1], "optB88-vdW": [1.3, 3.5, 5.0, 6.1], "HSE06-D3(BJ)": [-0.3, 2.2, 4.0, 5.2], "ωB97M-V": [-1.9, 1.0, 2.9, 4.3], "spread": [3.2, 2.5, 2.1, 1.8]}}, "log10_reverse_rate_constant_per_second": {"r²SCAN+rVV10": [-2.7, 0.4, 2.5, 4.0], "rev-vdW-DF2": [-0.9, 1.9, 3.8, 5.1], "optB88-vdW": [-1.6, 1.2, 3.2, 4.6], "HSE06-D3(BJ)": [-2.6, 0.5, 2.6, 4.1], "ωB97M-V": [-6.1, -2.3, 0.2, 2.1], "spread": [5.2, 4.2, 3.6, 3.0]}, "log10_rate_of_first_reaching_its_product_per_site_per_second": {"r²SCAN+rVV10": [-6.7, -5.6, -4.7, -4.1], "rev-vdW-DF2": [-6.9, -5.7, -4.8, -4.2], "optB88-vdW": [-4.0, -3.3, -2.9, -2.5], "HSE06-D3(BJ)": [-6.5, -5.4, -4.6, -4.0], "ωB97M-V": [-8.8, -7.3, -6.2, -5.3], "spread": [4.8, 4.0, 3.3, 2.8]}, "log10_rate_per_site_per_second_if_it_were_the_only_reaction": {"r²SCAN+rVV10": [-6.7, -6.1, -7.2, -8.2], "rev-vdW-DF2": [-6.9, -7.6, -8.6, -9.3], "optB88-vdW": [-4.0, -4.6, -6.1, -7.2], "HSE06-D3(BJ)": [-6.5, -6.0, -7.2, -8.1], "ωB97M-V": [-8.8, -7.3, -6.6, -7.4], "spread": [4.8, 3.0, 2.5, 2.1]}}, {"equation": "Ru(tmm)(CO)₃ → Ru(tmm)(CO)₂* + CO", "vibrations": "calculated and estimated", "over_its_transition_state_from_the_bound_molecule": {"log10_prefactor_per_second_at_250_C": 13.0, "log10_rate_constant_per_second": {"r²SCAN+rVV10": [-8.4, -4.3, -1.5, 0.5], "rev-vdW-DF2": [-7.6, -3.7, -1.0, 0.9], "optB88-vdW": [-7.3, -3.4, -0.8, 1.1], "HSE06-D3(BJ)": [-8.8, -4.7, -1.8, 0.2], "ωB97M-V": [-7.6, -3.7, -1.0, 0.9], "spread": [1.5, 1.3, 1.0, 0.9]}}, "log10_rate_per_site_per_second_if_it_were_the_only_reaction": {"r²SCAN+rVV10": [-15.6, -12.7, -10.8, -9.3], "rev-vdW-DF2": [-15.7, -12.8, -10.9, -9.4], "optB88-vdW": [-12.6, -10.3, -8.7, -7.6], "HSE06-D3(BJ)": [-15.1, -12.3, -10.4, -9.0], "ωB97M-V": [-14.6, -11.9, -10.1, -8.7], "spread": [3.1, 2.5, 2.2, 1.8]}}]}, "run_times": ["placing of the adsorbate's starts, by geometry alone: 4 s on 4 vCPUs (Intel Xeon).", "relaxations with a learned potential, and not DFT, 2 runs (126 atoms): 2 to 43 s each on one shared H100.", "anneals by molecular dynamics, and relaxations with a learned potential, and not DFT, 3 runs (124 to 126 atoms): 31 to 84 s each on one shared H100.", "search for poses with the learned potential PET-MAD-S 1.6.0 and D3 (126 atoms): 1,741 s on 16 vCPUs (AMD EPYC).", "r²SCAN+rVV10 relaxation, with the learned potential PET-MAD choosing the steps, 14 runs (109 to 126 atoms): 42 to 107 s each on 16 vCPUs (AMD EPYC).", "r²SCAN+rVV10 single point, with a search for lower electronic states, 14 runs (109 to 126 atoms): 48 to 182 s each on 16 vCPUs (AMD EPYC).", "r²SCAN+rVV10 relaxation of a molecule in the DFT code, with the learned potential PET-MAD choosing the steps, 2 runs (2 to 17 atoms): 17 to 42 s each on 8 vCPUs (AMD EPYC).", "r²SCAN+rVV10 single point of a molecule in the DFT code, with a search for lower electronic states, 2 runs (2 to 17 atoms): 14 to 45 s each on 8 vCPUs (AMD EPYC).", "search for the step's paths with the learned potential PET-MAD and D3(BJ), 2 runs (126 atoms): 3,974 to 5,854 s each on 16 vCPUs (AMD EPYC).", "first guesses at the step's saddles with the learned potential PET-MAD and D3(BJ), 2 runs (126 atoms): 360 to 390 s each on 16 vCPUs (AMD EPYC, Intel Xeon).", "searches for saddles and their ends with a learned potential, and not DFT, 6 runs (126 atoms): 9 to 260 s each on one shared H100.", "turning groups about their bonds, with no energies, 2 runs: 2 s each on 4 vCPUs (AMD EPYC).", "checks of the proposed structures with the learned potential PET-MAD and D3(BJ), 2 runs (126 atoms): 307 to 351 s each on 8 vCPUs (AMD EPYC).", "r²SCAN+rVV10 search for saddles and their ends in the DFT code, with the learned potential PET-MAD choosing the steps, 2 runs (126 atoms): 2,055 to 2,400 s each on 16 vCPUs (AMD EPYC).", "rev-vdW-DF2 single point of a molecule in the DFT code, with a search for lower electronic states, 2 runs (2 to 17 atoms): 13 to 36 s each on 8 vCPUs (AMD EPYC).", "optB88-vdW single point of a molecule in the DFT code, with a search for lower electronic states, 2 runs (2 to 17 atoms): 13 to 38 s each on 8 vCPUs (AMD EPYC).", "HSE06-D3(BJ) single point of a molecule in the DFT code, with a search for lower electronic states (17 atoms): 16 s on one H200.", "ωB97M-V single point of a molecule in the DFT code, with a search for lower electronic states (17 atoms): 24 s on one H200.", "rev-vdW-DF2 single point, with a search for lower electronic states, 3 runs (109 to 126 atoms): 34 to 70 s each on 16 vCPUs (AMD EPYC).", "optB88-vdW single point, with a search for lower electronic states, 3 runs (109 to 126 atoms): 43 to 106 s each on 16 vCPUs (AMD EPYC, Intel Xeon).", "HSE06-D3(BJ) single point, with a search for lower electronic states, 2 runs (109 to 126 atoms): 14 to 16 s each on one H200.", "ωB97M-V single point, with a search for lower electronic states, 2 runs (109 to 126 atoms): 31 to 32 s each on one H200.", "rev-vdW-DF2 single points on 3 structures in the DFT code, with a search for lower electronic states (126 atoms): 134 s on 16 vCPUs (AMD EPYC).", "optB88-vdW single points on 3 structures in the DFT code, with a search for lower electronic states (126 atoms): 152 s on 16 vCPUs (AMD EPYC).", "HSE06-D3(BJ) single points on 3 structures in the DFT code, with a search for lower electronic states (126 atoms): 36 s on one H200.", "ωB97M-V single points on 3 structures in the DFT code, with a search for lower electronic states (126 atoms): 132 s on one H200.", "HSE06-D3(BJ) single point of a molecule in the DFT code, with a search for lower electronic states (2 atoms): 9 s on 8 vCPUs (AMD EPYC).", "ωB97M-V single point of a molecule in the DFT code, with a search for lower electronic states (2 atoms): 23 s on 8 vCPUs (AMD EPYC).", "rev-vdW-DF2 single points on 4 structures in the DFT code, with a search for lower electronic states (126 atoms): 215 s on 16 vCPUs (AMD EPYC).", "optB88-vdW single points on 4 structures in the DFT code, with a search for lower electronic states (126 atoms): 156 s on 16 vCPUs (AMD EPYC).", "HSE06-D3(BJ) single points on 4 structures in the DFT code, with a search for lower electronic states (126 atoms): 86 s on one H200.", "ωB97M-V single points on 4 structures in the DFT code, with a search for lower electronic states (126 atoms): 127 s on one H200.", "r²SCAN+rVV10 force constants by finite differences in the DFT code, 10 runs (109 to 126 atoms): 55 to 721 s each on 16 vCPUs (AMD EPYC).", "r²SCAN+rVV10 force constants by finite differences in the DFT code (17 atoms): 810 s on 8 vCPUs (AMD EPYC).", "HSE06-D3(BJ) single point, with a search for lower electronic states (126 atoms): 413 s on 16 vCPUs (Intel Xeon).", "ωB97M-V single point, with a search for lower electronic states (126 atoms): 966 s on 16 vCPUs (AMD EPYC)."]}